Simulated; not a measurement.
{"formula": "ZnPdPt2O6", "space_group": "Cmmm", "property": "dielectric response", "method": {"name": "r²SCAN perturbation theory, at 0 K", "program": "dft", "known_error": "In our tests against measurements, in r²SCAN, electronic permittivities over 5, in transition metals' compounds, were typically 16% too high (12 crystals), and static ones under 20 in those compounds were 13% off (10, mostly measured at room temperature)."}, "notes": ["In our tests on crystals that have gaps under 1.5 eV and no Pb or Bi, the electronic permittivity was up to 40% off.", "The indices and the reflectance, at normal incidence, hold well below the gap and above the vibrations, and the polarisability is by Clausius and Mossotti's relation. A single permittivity is a mean over directions, and the single index and the reflectance follow from the mean electronic permittivity. The principal indices are listed lowest first, and the birefringence is their spread.", "Tensors have x along a and y in the plane of a and b, and a Born tensor is that of the atom at its site's listed position, with a row for each direction of the field. An element's sites are numbered in the structure's order.", "The listed frequencies are harmonic, at Γ and transverse, with each degenerate set given once. Stability away from Γ wasn't calculated.", "The values leave out spin–orbit coupling.", "The remaining notes are on the crystal's structure and ground state.", "The gap of an oxide of Zn, Cd, In or tetravalent Sn in r²SCAN is often half the real one."], "caution": "Some of these results are doubtful; see the notes after them.", "values": {"static_permittivity": 13.6, "electronic_permittivity": 9.06, "ionic_permittivity": 4.58, "refractive_index": 3.01, "principal_refractive_indices": [2.933, 2.961, 3.134], "birefringence": 0.201, "reflectance_below_the_gap": 0.251, "electronic_polarisability_Å3_per_formula_unit": 19.4, "static_permittivity_tensor": [[13.4, 0, 0], [0, 13.1, 0], [0, 0, 14.5]], "electronic_permittivity_tensor": [[8.77, 0, 0], [0, 8.61, 0], [0, 0, 9.82]], "born_charges_e": [{"site": "Zn", "mean": 2.49, "tensor": [[2.06, 0, 0], [0, 3.24, 0], [0, 0, 2.17]]}, {"site": "Pd", "mean": 1.02, "tensor": [[1.98, 0, 0], [0, 1.84, 0], [0, 0, -0.75]]}, {"site": "Pt", "mean": 2.68, "tensor": [[1.95, 1.44, 0], [1.16, 1.32, 0], [0, 0, 4.77]]}, {"site": "O1", "mean": -1.62, "tensor": [[-2.75, 0, 0], [0, -1.31, 0], [0, 0, -0.79]]}, {"site": "O2", "mean": -1.41, "tensor": [[-0.61, 0.56, 0], [0.52, -1.28, 0], [0, 0, -2.35]]}], "infrared_active_frequencies_cm-1": [95, 126, 129, 164, 165, 208, 236, 274, 387, 427, 518, 536, 621, 622, 703, 732], "permittivity_that_each_adds": [1.03, 0.61, 1.01, 0.02, 0.21, 0.13, 0.02, 0.07, 0.14, 0.02, 0.08, 0.12, 0.58, 0.36, 0.14, 0.03], "other_optical_frequencies_cm-1": [128, 284, 296, 366, 488, 560, 572, 609, 631, 692, 725], "highest_polar_longitudinal_frequency_cm-1": 738}, "structure": {"cell": {"a": 7.097, "b": 9.95, "c": 3.156}, "sites": [["Zn", "2a", 0, 0, 0], ["Pd", "2b", 0.5, 0, 0], ["Pt", "4f", 0.25, 0.25, 0.5], ["O", "4j", 0, 0.1494, 0.5], ["O", "8p", 0.2108, 0.3719, 0]], "relaxed_in": "r²SCAN", "starting_structure": "a calculated one, made by putting other elements into a structure from the Materials Project or the Crystallography Open Database and relaxing it with the learned potential PET-OMat"}, "ground_state": {"method": "r²SCAN", "program": "dft", "energy_above_hull_meV_per_atom": 0, "magnetic_order": "none"}, "notes_on_the_results": {"notes": ["The k-mesh may be coarse for the vibrations. It wasn't refined further, since a small error in their forces would change the static permittivity by under 4%.", "The least direct gap is only 1.02 eV in r²SCAN, whose gaps are usually too narrow, so the electronic permittivity and the figures that grow with it may be too large. In our tests r²SCAN's ε∞ was 7% above measurement in GaAs, but 29% in Cu₂O, whose band edge has d states.", "Of the 4.58 that the ions add to the mean permittivity, 1.03 comes from the vibration at 95 cm⁻¹ (kinetic energy 84% Zn and 14% Pt), 1.01 from that at 129 cm⁻¹ (50% Zn, 34% Pt and 13% Pd) and 0.61 from that at 126 cm⁻¹ (86% Zn). The polar vibrations' mean frequency, weighted by what each adds and taken over inverse squares, is 141 cm⁻¹.", "The lowest optical vibration's kinetic energy is 84% Zn and 14% Pt, and the highest one's 90% O.", "The structure's symmetry forbids piezoelectricity."]}, "run_times": {"this_property": ["r²SCAN DFPT Γ-point phonons, permittivity and Born charges with their ground state (10 atoms, 240 k-points, further k-points of its own for the field's response): 52 s on 16 vCPUs (AMD EPYC)."]}}